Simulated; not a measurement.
{"subject": "a clean grain boundary", "material": "Cu (fcc)", "boundary": "Σ5 (110)/(7-10)[001] asymmetric tilt boundary", "method": "Plane-wave PAW DFT in our DFT code, at 0 K, without vibrations or spin–orbit coupling. The cell is a periodic bicrystal of 210 atoms, with two equivalent boundaries about 14 Å apart. r²SCAN relaxed its atoms (to 0.01 eV/Å, from a shaken start in place of the program's test for saddles) and its third vector, with the other two held at r²SCAN's bulk lattice. The boundary's energy is the bicrystal's excess over the perfect crystal, on the same k-points in the plane. The work of separation is the energy to part one boundary into two faces in the same repeat, so it has no plastic work and no larger reconstruction. The faces are as the cut leaves them, and may keep part of the boundary. r²SCAN relaxed the faces on a coarser mesh, and their energy is on the bicrystal's. The values in PBEsol and RPBE are single points on r²SCAN's structures, scaled evenly to each method's own bulk volume. The bicrystal's mesh has 36 k-points, a Gaussian smearing of 0.15 eV is extrapolated to none, and the smooth cutoff's middle is 450 eV in r²SCAN, 450 eV in PBEsol and 450 eV in RPBE. The search for lower electronic states was on for these energies.", "search": "Potentials only proposed the structures. 4,359 trials, many with annealing, varied the grains' slide and the boundary's number of atoms, in repeats of up to 2 coincidence cells. Most ran on the learned potential NEP89, and the learned potential PET-MAD ranked the best. The first two searches, which were independent, ended on the same energy. r²SCAN relaxed 7 candidates, and this is the lowest that ended soundly, or the simplest within 0.003 J/m² plus 0.7% of it. The cut is the weakest that the potential found among 137 flat and wavy ones, with the two weakest compared in r²SCAN.", "lab_check": "This sort missed its lab check, of clean boundaries in metals. The median of three of our higher-energy boundaries stood for a polycrystal. The energies were measured hot, and ours are at 0 K. Works of separation are unchecked.", "our_tests": "These are of samples from all our crystals. Of 62 boundaries searched again, about three times as long and from other seeds, 4 fell by 3 to 5% in energy and no other by over 1%. In 30, grains 1.7 times as thick changed the energy by 1.3% on average (at most 6.5%), and the excess volume by 0.03 Å (10% of its mean). Relaxing 13 again, with no symmetry and the program's own tolerances and test for saddles, left 12 within 0.5%, while one grain of the other transformed. On six, VASP's r²SCAN was within 3% of our DFT code's in the work of separation, and in the energy within 4%, or 0.003 J/m² for a twin of 0.02.", "geometry": {"disorientation_deg": 36.9, "lower_grain's_directions": {"x": "[001]", "y": "[1-10]"}, "r²SCAN_lattice_constants_A": [3.576, 3.576, 3.576], "in_series": ["the misorientation of the (310) twin, on other planes through [001], at 26.6° (the plane's inclination to (310))"]}, "boundary_energy_J_m2": {"r²SCAN": 1.044, "PBEsol": 1.091, "RPBE": 0.846}, "work_of_separation_J_m2": {"r²SCAN": 2.83, "PBEsol": 2.98, "RPBE": 1.97}, "agreement": "The methods agree on the sign of the boundary's energy, and span 23% of r²SCAN's value. The methods agree on the sign of the work of separation, and span 36% of r²SCAN's value.", "r²SCAN_form": {"about": "A bond joins atoms within 3.05 Å. An atom is disturbed if its nearest shells, of twelve or more atoms, lie, as a root mean square, over a tenth of the shortest bond from their places in either grain. A hole's radius is the distance from its middle to the nearest nucleus. Counts are for one boundary.", "excess_volume_A3_per_A2": 0.3, "repeat_in_coincidence_cells": 2, "repeat's_area_A2": 90.4, "the_boundary's_plane_is": "no mirror or glide plane", "disturbed_atoms_per_nm2": 37.6, "net_bonds_missing_per_nm2": 25.4, "bonds_cut_in_separation_per_nm2": 46.5, "shortest_distances_A": {"bicrystal": {"Cu–Cu": 2.31}, "bulk": {"Cu–Cu": 2.53}}, "roomiest_hole's_radius_A": {"bicrystal": 2.0, "bulk": 1.79}}, "r²SCAN_sites": {"about": "The 12 most disturbed of the boundary's unlike sites, and then the bulk's.", "columns": ["element", "height_over_the_boundary_A", "in_each_repeat", "bonds", "shortest_bond_A", "mean_bond_A", "voronoi_volume_A3", "bader_charge_e"], "rows": [["Cu", 0.66, 2, 9, 2.34, 2.42, 11.3, -0.12], ["Cu", -0.41, 1, 11, 2.4, 2.58, 12.6, 0.01], ["Cu", 0.11, 2, 10, 2.32, 2.5, 12.0, -0.04], ["Cu", -0.42, 1, 12, 2.45, 2.62, 12.8, 0.02], ["Cu", -0.58, 1, 10, 2.31, 2.46, 11.3, -0.09], ["Cu", -0.59, 1, 10, 2.31, 2.46, 11.3, -0.08], ["Cu", -0.67, 1, 10, 2.39, 2.45, 11.3, -0.06], ["Cu", -0.23, 1, 12, 2.44, 2.66, 13.2, 0.07], ["Cu", -0.03, 1, 12, 2.5, 2.68, 13.7, 0.11], ["Cu", -0.11, 1, 10, 2.46, 2.62, 13.6, 0.1], ["Cu", 1.44, 1, 10, 2.31, 2.47, 11.7, -0.05], ["Cu", 1.41, 1, 10, 2.31, 2.47, 11.8, -0.04], ["Cu", "bulk", null, 12, 2.53, 2.53, 11.4, 0.0]]}, "r²SCAN_other_forms": [{"repeat_in_coincidence_cells": 1, "boundary_energy_J_m2": 1.064, "excess_volume_A3_per_A2": 0.31}, {"repeat_in_coincidence_cells": 2, "boundary_energy_J_m2": 1.065, "excess_volume_A3_per_A2": 0.3}], "r²SCAN_structure": {"about": "The relaxed bicrystal, in Cartesian Å. One boundary lies at z = 13.57, and the other at about 0.", "cell": [[7.151, 0.0, 0.0], [0.0, 12.642, 0.0], [0.0, -1.835, 27.142]], "atoms": ["Cu 1.79 8.93 0.08", "Cu 5.36 8.97 0.16", "Cu 5.36 5.92 0.29", "Cu 1.79 6.26 0.41", "Cu 1.79 1.42 0.46", "Cu 5.36 1.54 0.48", "Cu 1.79 11.40 0.64", "Cu 5.36 11.42 0.65", "Cu 1.79 3.85 0.73", "Cu 0.00 10.08 1.64", "Cu 3.57 10.08 1.64", "Cu 3.58 0.05 1.69", "Cu 7.15 0.05 1.69", "Cu 7.13 7.60 1.72", "Cu 3.60 7.60 1.72", "Cu 3.57 5.10 1.84", "Cu 0.00 5.10 1.84", "Cu 3.55 2.52 1.91", "Cu 0.03 2.52 1.91", "Cu 1.79 8.86 2.90", "Cu 5.36 8.87 2.91", "Cu 5.36 6.34 2.99", "Cu 1.79 6.35 3.01", "Cu 1.79 11.38 3.03", "Cu 5.36 3.81 3.03", "Cu 5.36 1.26 3.03", "Cu 5.36 11.38 3.03", "Cu 1.79 1.24 3.06", "Cu 1.79 3.81 3.16", "Cu 3.57 10.11 4.21", "Cu 0.01 10.11 4.21", "Cu 3.58 7.60 4.24", "Cu 7.15 7.60 4.24", "Cu 7.15 0.00 4.28", "Cu 3.58 0.00 4.28", "Cu 3.59 5.07 4.33", "Cu 7.13 5.07 4.33", "Cu 7.14 2.53 4.37", "Cu 3.59 2.53 4.37", "Cu 5.36 8.86 5.47", "Cu 1.79 8.85 5.48", "Cu 1.79 11.38 5.52", "Cu 5.36 11.37 5.53", "Cu 1.79 6.32 5.54", "Cu 5.36 6.34 5.55", "Cu 5.36 1.26 5.58", "Cu 1.79 1.26 5.58", "Cu 5.36 3.80 5.60", "Cu 1.79 3.80 5.63", "Cu 0.00 10.11 6.75", "Cu 3.57 10.11 6.75", "Cu 0.01 7.59 6.77", "Cu 3.57 7.59 6.77", "Cu 3.58 0.00 6.81", "Cu 0.00 0.00 6.81", "Cu 7.15 5.06 6.86", "Cu 3.58 5.06 6.86", "Cu 7.15 2.53 6.88", "Cu 3.58 2.53 6.88", "Cu 5.36 8.84 7.99", "Cu 1.79 8.84 8.02", "Cu 1.79 11.38 8.05", "Cu 5.36 11.38 8.05", "Cu 1.79 6.31 8.07", "Cu 5.36 6.32 8.08", "Cu 1.79 1.27 8.10", "Cu 5.36 1.26 8.10", "Cu 5.36 3.79 8.15", "Cu 1.79 3.78 8.16", "Cu 0.01 10.11 9.26", "Cu 3.56 10.11 9.26", "Cu 3.56 7.57 9.29", "Cu 0.02 7.57 9.29", "Cu 0.00 0.00 9.35", "Cu 3.57 0.00 9.35", "Cu 3.57 5.04 9.39", "Cu 0.00 5.04 9.39", "Cu 3.58 2.53 9.42", "Cu 7.15 2.53 9.42", "Cu 5.36 8.83 10.46", "Cu 5.36 11.40 10.57", "Cu 1.79 1.26 10.59", "Cu 1.79 11.38 10.59", "Cu 1.79 8.84 10.60", "Cu 5.36 1.26 10.60", "Cu 5.36 6.29 10.62", "Cu 1.79 6.30 10.63", "Cu 1.79 3.77 10.72", "Cu 5.36 3.78 10.73", "Cu 3.60 10.12 11.71", "Cu 7.12 10.12 11.71", "Cu 3.58 7.54 11.78", "Cu 7.15 7.54 11.78", "Cu 0.02 5.05 11.90", "Cu 3.55 5.05 11.90", "Cu 3.57 -0.05 11.93", "Cu 0.00 -0.05 11.93", "Cu 7.15 2.56 11.98", "Cu 3.58 2.56 11.98", "Cu 5.36 8.79 12.90", "Cu 1.79 1.22 12.98", "Cu 5.36 1.24 12.99", "Cu 1.79 11.11 13.15", "Cu 5.36 11.22 13.16", "Cu 5.36 6.39 13.21", "Cu 1.79 6.72 13.34", "Cu 1.79 3.67 13.46", "Cu 5.36 3.72 13.54", "Cu 0.50 8.92 13.68", "Cu 3.07 8.92 13.68", "Cu 0.07 5.25 14.23", "Cu 3.51 5.25 14.23", "Cu 3.57 1.94 14.51", "Cu 0.01 1.94 14.51", "Cu 1.79 0.08 14.99", "Cu 5.36 0.11 15.01", "Cu 0.00 11.00 15.01", "Cu 3.57 11.00 15.01", "Cu 5.36 9.23 15.25", "Cu 3.58 7.39 15.50", "Cu 0.00 7.39 15.50", "Cu 1.79 9.27 15.58", "Cu 5.36 5.60 15.77", "Cu 1.79 5.63 15.85", "Cu 0.00 3.84 16.12", "Cu 3.57 3.84 16.12", "Cu 5.36 2.18 16.30", "Cu 1.79 2.16 16.30", "Cu 3.57 0.39 16.62", "Cu 0.00 0.39 16.62", "Cu 5.36 11.20 16.86", "Cu 1.79 11.25 16.92", "Cu 7.09 9.44 17.11", "Cu 3.63 9.44 17.11", "Cu 5.36 7.66 17.28", "Cu 1.79 7.64 17.36", "Cu 7.13 5.90 17.57", "Cu 3.59 5.90 17.57", "Cu 5.36 4.14 17.86", "Cu 1.79 4.14 17.86", "Cu 3.58 2.38 18.12", "Cu 7.15 2.38 18.12", "Cu 5.36 0.62 18.36", "Cu 1.79 0.63 18.38", "Cu 3.59 -1.17 18.63", "Cu 7.14 -1.17 18.63", "Cu 1.79 9.68 18.85", "Cu 5.36 9.69 18.89", "Cu 7.14 7.91 19.11", "Cu 3.59 7.91 19.11", "Cu 5.36 6.16 19.36", "Cu 1.79 6.15 19.37", "Cu 7.15 4.40 19.63", "Cu 3.58 4.40 19.63", "Cu 1.79 2.64 19.89", "Cu 5.36 2.63 19.90", "Cu 7.14 0.87 20.14", "Cu 3.58 0.87 20.14", "Cu 1.79 -0.92 20.37", "Cu 5.36 -0.91 20.39", "Cu 0.01 9.94 20.63", "Cu 3.57 9.94 20.63", "Cu 1.79 8.17 20.87", "Cu 5.36 8.17 20.88", "Cu 0.00 6.41 21.14", "Cu 3.57 6.41 21.14", "Cu 5.36 4.65 21.40", "Cu 1.79 4.64 21.40", "Cu 0.01 2.89 21.66", "Cu 3.57 2.89 21.66", "Cu 1.79 1.12 21.88", "Cu 5.36 1.12 21.92", "Cu 3.56 -0.67 22.14", "Cu 0.01 -0.67 22.14", "Cu 5.36 10.18 22.39", "Cu 1.79 10.19 22.40", "Cu 3.57 8.42 22.65", "Cu 0.00 8.42 22.65", "Cu 5.36 6.67 22.90", "Cu 1.79 6.66 22.91", "Cu 0.02 4.91 23.20", "Cu 3.56 4.91 23.20", "Cu 5.36 3.16 23.41", "Cu 1.79 3.15 23.48", "Cu 0.06 1.37 23.66", "Cu 3.52 1.37 23.66", "Cu 5.36 -0.45 23.85", "Cu 1.79 -0.40 23.90", "Cu 3.58 10.42 24.14", "Cu 7.15 10.42 24.14", "Cu 5.36 8.65 24.47", "Cu 1.79 8.63 24.47", "Cu 7.15 6.97 24.65", "Cu 3.58 6.97 24.65", "Cu 5.36 5.17 24.92", "Cu 1.79 5.20 25.00", "Cu 5.36 1.54 25.18", "Cu 3.58 3.41 25.27", "Cu 7.15 3.41 25.27", "Cu 1.79 1.58 25.52", "Cu 7.15 -0.19 25.76", "Cu 3.58 -0.19 25.76", "Cu 1.79 10.70 25.76", "Cu 5.36 10.73 25.78", "Cu 3.58 8.86 26.26", "Cu 7.15 8.86 26.26", "Cu 7.09 5.56 26.53", "Cu 3.64 5.56 26.53", "Cu 6.65 1.88 27.08", "Cu 4.08 1.88 27.08"]}, "run_times": ["search for the boundary's low forms, on the learned potential NEP89 (in LAMMPS) and the learned potential PET-MAD, 4 runs: 1,099 to 1,539 s each on 16 vCPUs (AMD EPYC).", "r²SCAN relaxation of the bulk, in our DFT code (1 atoms): 13 s on 16 vCPUs (AMD EPYC).", "r²SCAN relaxation of one form of the boundary, with single points of it and of the perfect crystal, in our DFT code, 4 runs (194 to 210 atoms): 518 to 656 s each on 32 vCPUs (AMD EPYC).", "r²SCAN relaxation of one form of the boundary, with single points of it and of the perfect crystal, in our DFT code, 3 runs (96 to 101 atoms): 298 to 540 s each on 16 vCPUs (AMD EPYC).", "r²SCAN single points of the bicrystal and the perfect crystal, in our DFT code, in which at least one calculation stopped for want of memory: 1,847 s on 32 vCPUs (AMD EPYC).", "r²SCAN single points of the bicrystal and the perfect crystal, in our DFT code, 2 runs (194 to 210 atoms): 1,783 to 2,651 s each on 32 vCPUs (AMD EPYC).", "search for the weakest cut, on the learned potential PET-MAD (210 atoms): 435 s on 16 vCPUs (AMD EPYC).", "r²SCAN relaxation and single point of the cleaved cell, in our DFT code, 2 runs (210 atoms): 2,281 to 2,497 s each on 32 vCPUs (AMD EPYC, Intel Xeon).", "PBEsol relaxation of the bulk, in our DFT code (1 atoms): 12 s on 16 vCPUs (AMD EPYC).", "PBEsol single points of the bicrystal and the perfect crystal, in our DFT code (210 atoms): 1,741 s on 32 vCPUs (AMD EPYC).", "PBEsol single point of the cleaved cell, in our DFT code (210 atoms): 875 s on 32 vCPUs (AMD EPYC).", "RPBE relaxation of the bulk, in our DFT code (1 atoms): 13 s on 16 vCPUs (AMD EPYC).", "RPBE single points of the bicrystal and the perfect crystal, in our DFT code, in which at least one calculation stopped for want of memory: 979 s on 32 vCPUs (Intel Xeon).", "RPBE single points of the bicrystal and the perfect crystal, in our DFT code (210 atoms): 1,656 s on 32 vCPUs (Intel Xeon).", "RPBE single point of the cleaved cell, in our DFT code (210 atoms): 1,058 s on 32 vCPUs (AMD EPYC).", "r²SCAN single points of the bicrystal and the perfect crystal, in our DFT code (98 atoms): 2,311 s on 16 vCPUs (AMD EPYC)."]}